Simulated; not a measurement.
{"formula": "Rb2LiSrBr5", "space_group": "Cmc2_1", "property": "Bader charges", "method": {"name": "r²SCAN+rVV10, with Bader's analysis of the density", "program": "our DFT code", "known_error": "In our tests on over 100 crystals, our DFT code's and VASP's mean charges of an element differed by 0.01 e in the median, and by about 0.3 e at most, in perchlorates, where our DFT code's match a calculation with all the electrons."}, "notes": ["A Bader charge is not an oxidation state: in a salt it's usually smaller, and in an alloy it also counts how the atoms share the space.", "Our own script averages the atoms' charges, and gives any maximum of the density on a bond between two like atoms of a non-metal or metalloid to those atoms.", "The remaining notes are on the crystal's structure and ground state.", "The gap of a halide in r²SCAN+rVV10 is typically 25 to 35% too narrow, by our tests."], "values": {"mean_charges_e": {"Rb": 0.84, "Li": 0.9, "Sr": 1.58, "Br": -0.83}, "mean_basin_volumes_Å3": {"Rb": 28.3, "Li": 4.0, "Sr": 19.5, "Br": 44.2}}, "structure": {"cell": {"a": 4.542, "b": 19.121, "c": 13.878}, "sites": [["Rb", "4a", 0, 0.1072, 0], ["Rb", "4a", 0, 0.1268, 0.3567], ["Li", "4a", 0, 0.4561, 0.2566], ["Sr", "4a", 0, 0.1983, 0.6627], ["Br", "4a", 0, 0.0395, 0.6716], ["Br", "4a", 0, 0.2923, 0.0165], ["Br", "4a", 0, 0.3167, 0.3109], ["Br", "4a", 0, 0.3535, 0.6769], ["Br", "4a", 0, 0.4932, 0.9172]], "relaxed_in": "r²SCAN+rVV10", "starting_structure": "a calculated one from the Alexandria database"}, "ground_state": {"method": "r²SCAN+rVV10", "program": "our DFT code", "energy_above_hull_meV_per_atom": 17, "magnetic_order": "none"}, "run_times": {"this_property": ["Our DFT code, r²SCAN+rVV10 single point with Bader charges (18 atoms, 80 k-points): 22 s on 16 vCPUs (Intel Xeon)."]}}